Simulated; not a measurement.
{"formula": "ScPuBr4", "space_group": "P-1", "property": "electric field gradients and quadrupole couplings", "method": {"name": "r²SCAN+rVV10", "program": "dft", "known_error": "In our tests on 74 crystals, none a known magnet or with a U, 83 quadrupole couplings lay typically 10% from the measured ones, but small ones can be far off, and in four salts with nearly degenerate d orbitals Fe's Mössbauer splittings were mostly 1.6 to 3 times too large."}, "notes": ["The gradients are for atoms at rest. Vzz is the tensor's principal value of largest size. A coupling is the size of eQVzz/h, for the isotope's tabulated quadrupole moment Q (Stone, IAEA, INDC(NDS)-0833, 2021). A site's number counts its element's sites in the structure's order.", "Spin–orbit coupling is left out, which can move the gradients at and beside Pu. In our tests it moved some heavy elements' by next to nothing, and Bi's in Bi₂Se₃ by over half.", "The gradients are those of the magnetic state, whose order, uneven filling of the orbitals or slight distortion can give a site a gradient or an asymmetry that the structure's symmetry forbids. Where it makes a site's atoms differ, the largest is given. An NQR line leaves out the hyperfine field of that order, which would split it.", "The remaining notes are on the crystal's structure and ground state.", "A partly filled 5f shell has several states in r²SCAN, and a calculation can end in one that is up to 0.1 eV per atom above the lowest, with another gap and another ranking of the magnetic orders. An order of the 5f electrons can distort a crystal far more here than it really does: in our tests it strained a cubic one by 3.5%.", "r²SCAN puts the filled 5f levels of plutonium too high and the empty ones too low, so the real gap may be much wider than r²SCAN's, as it was by 1.5 to 2 eV in our tests of three dioxides.", "The ground state's two gaps alone don't show whether spin–orbit coupling has inverted the bands.", "r²SCAN+rVV10 can choose the wrong magnetic order, or give one to a crystal that really has none."], "caution": "Some of these results are doubtful; see the notes after them.", "structure": {"cell": {"a": 6.791, "b": 7.611, "c": 8.017, "alpha": 75.09, "beta": 88.18, "gamma": 64.02}, "sites": [["Sc", "2i", 0.4471, 0.9961, 0.2603], ["Pu", "1a", 0, 0, 0], ["Pu", "1b", 0, 0, 0.5], ["Br", "2i", 0.0201, 0.2851, 0.1779], ["Br", "2i", 0.0882, 0.2477, 0.688], ["Br", "2i", 0.4803, 0.7564, 0.0471], ["Br", "2i", 0.484, 0.7434, 0.5808]], "relaxed_in": "r²SCAN+rVV10", "starting_structure": "a calculated one from the Alexandria database"}, "values": {"sites": {"Sc": {"Vzz_1e21_V_per_m2": -2.42, "asymmetry": 0.79, "isotope": "45Sc", "quadrupole_coupling_size_MHz": 12.8, "highest_NQR_line_MHz": 2.57}, "Pu1": {"Vzz_1e21_V_per_m2": null}, "Pu2": {"Vzz_1e21_V_per_m2": null}, "Br1": {"Vzz_1e21_V_per_m2": 4.43, "asymmetry": 0.32, "Vzz_axis": "towards a neighbouring Sc", "isotope": "79Br", "quadrupole_coupling_size_MHz": 33.1, "highest_NQR_line_MHz": 16.8}, "Br2": {"Vzz_1e21_V_per_m2": 3.79, "asymmetry": 0.71, "Vzz_axis": "towards a neighbouring Sc", "isotope": "79Br", "quadrupole_coupling_size_MHz": 28.3, "highest_NQR_line_MHz": 15.3}, "Br3": {"Vzz_1e21_V_per_m2": -5.97, "asymmetry": 0.76, "Vzz_axis": "at 81° to its shortest bond (to Sc)", "isotope": "79Br", "quadrupole_coupling_size_MHz": 44.6, "highest_NQR_line_MHz": 24.3}, "Br4": {"Vzz_1e21_V_per_m2": -7.54, "asymmetry": 0.26, "Vzz_axis": "at 78° to its shortest bond (to Sc)", "isotope": "79Br", "quadrupole_coupling_size_MHz": 56.3, "highest_NQR_line_MHz": 28.5}}}, "ground_state": {"method": "r²SCAN+rVV10", "program": "dft", "energy_above_hull_meV_per_atom": 52, "magnetic_order": "antiferromagnetic", "kind_of_order_is_decided_in_this_method": false}, "notes_on_the_results": {"notes": ["In 10²¹ V/m², Vzz comes out as +17.2 (asymmetry 0.89) at Pu1 and −17.4 (asymmetry 0.62) at Pu2. That isn't given as a value, since the f shell may be partly filled, and this calculation can't be relied on for which of its orbitals are filled.", "By Löwdin's projections, Br1's p orbital along the axis of Vzz holds 1.74 electrons, and the two across it 1.76 each on average; Br3's p orbital along the axis of Vzz holds 1.80 electrons, and the two across it 1.78 each on average; Br4's p orbital along the axis of Vzz holds 1.81 electrons, and the two across it 1.78 each on average. These counts move charge from anions to cations, so they compare only between sites with like neighbours, and to about 0.03 electron. In our tests an imbalance of under 0.2 electron followed the gradient poorly.", "Where the asymmetry is near 1, Vzz's sign and axis say little.", "The remaining notes are on the crystal's structure and ground state.", "The crystal's relaxation began in space group C2/m with 6 atoms in the primitive cell, and didn't keep that symmetry.", "The ground state's moments on plutonium are the spins alone, without the orbital moments that spin–orbit coupling brings. The real moments on plutonium, and their order, may be quite different, or they may vanish.", "Against the structure on which the magnetic orders were first compared, the lowest one's relaxation strains the crystal by up to 3.9% and shifts atoms by up to 0.38 Å."]}, "run_times": {"this_property": ["r²SCAN+rVV10 single point with electric field gradients, with its SCF unconverged, 2 runs (24 atoms, 160 k-points, spin-polarised): 15 to 32 min each on 16 vCPUs.", "r²SCAN+rVV10 single point with electric field gradients (24 atoms, 160 k-points, spin-polarised): 37 min on 32 vCPUs (Intel Xeon).", "r²SCAN+rVV10 single point, with its SCF unconverged (24 atoms, 160 k-points, spin-polarised): 22 min on 16 vCPUs (Intel Xeon).", "r²SCAN+rVV10 single point (24 atoms, 160 k-points, spin-polarised): 40 min on 32 vCPUs (Intel Xeon).", "Together these used 59 vCPU-hours."]}}